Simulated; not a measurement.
{"step": "CH2C(CH)OH* → CH2C(CH)O* + H*", "face": "Ru(10-11)", "about": "Part of a network of reactions for the thermal atomic layer deposition of Ru on itself. The slab was cut from the crystal at rev-vdW-DF2's lattice (a = 2.711, c = 4.276 Å), and is 6.5 Å thick, with its lowest 50% of atoms held. In rev-vdW-DF2 its surface energy is 10% above that of the lowest face that was tried, (0001). In rev-vdW-DF2's tests of this slab with Cl, CO and an adatom, a finer k-mesh than the energies' moved an energy of adsorption by up to 0.02 eV (1.0%), a wider cell (where the site was the same) by 0.008 eV (0.4%), and more held layers by 0.09 eV (4.8%), where the percentages are of those energies' mean size.", "method": "Plane-wave PAW DFT in our DFT code. rev-vdW-DF2 made the structures and vibrations, from starts that learned potentials proposed, and r²SCAN+rVV10, optB88-vdW and RPBE are single points on those structures. optB88-vdW is close kin to rev-vdW-DF2, so their agreement shows little, and RPBE has no dispersion, so it binds large fragments too weakly. A star marks what is adsorbed. Each fragment is alone in its cell on a clean face, where a film that grows is crowded and rough. Energies are electronic, with no zero-point energy unless they say so. The slab is Ru56, with its lowest 28 atoms held, in a cell of 0.93 nm² by 22.5 Å, with a dipole correction. Its k-mesh is 2×2 shifted for structures and 3×3 for energies, which are extrapolated from a Gaussian smearing of 0.2 eV. Each energy had a search for lower electronic states. rev-vdW-DF2's also tested for a magnet, and the other methods have spin only where it found one. Wavenumbers are with the slab held still, so by the reduced mass the stretch of a bond to one of its atoms is too low, by up to about half where that atom is much the lighter. Reactants and products are each at their lowest found, and apart, from runs that aren't among those timed here. Atoms count as bonded within 1.22 times the sum of their covalent radii plus 0.1 Å, and hollows of different stacking aren't told apart.", "search": "The learned potential PET-MAD began 18 scans and 40 guesses with the bonds half made, and refined the lowest, which it also tried at 24 other places. Another learned potential climbed from 32 copies of the lowest tops. DFT tried 4 of the lowest paths, and a lower one may exist. Moves between sites and conformers are taken to be faster than the step. One calculator jumped between all these structures, which is the likely cause of any warning on its trajectory's energy.", "known_errors": ["Against 15 barriers of small molecules on Ru, Rh, Ir and NiAl, derived from measurements (three are those of functionals that match molecular beams, one of them RPBE), the mean absolute error was 0.41 eV (46% of the mean size) in rev-vdW-DF2, 0.50 (55%) in r²SCAN+rVV10, 0.35 (39%) in optB88-vdW and 0.16 (18%) in RPBE. On average rev-vdW-DF2 put the 7 from the gas 0.56 eV (77%) too low, the 5 splittings on the surface 0.29 eV (31%) too low and the 3 recombinations 0.28 eV (22%) too high. In rev-vdW-DF2, 29 differences between them of over 0.2 eV (0.87 on average) were 58% off, and 86% had the right sign. So rev-vdW-DF2 missed our pass mark (0.2 eV and 25%, with differences under 50% off and 85% right in sign). RPBE met it. Trends between faces are barely tested. No measured case had a halogen, a precursor or a large ligand, or was on Mo or a silicide.", "A random 162 steps were searched again on PET-MAD alone, about three times as hard and from another seed. In rev-vdW-DF2 its top was over 0.1 eV lower (about 14% of a typical barrier) in 24, and that much higher in 11. Only 10 of the lower ones were converged saddles that lead to the products, and those were at most 0.5 eV lower.", "As a test of the program alone, VASP made r²SCAN+rVV10 single points on the same structures for 1099 steps of smaller fragments without spin. Its barriers differed from our DFT code's by a mean 0.004 eV (0.6% of their mean size), and by at most 0.03."], "outcome": "The top is a saddle that was converged on DFT's forces, with a negative curvature along its mode. DFT relaxations from its two sides gave the structures before and after it. Those could stop at 0.05 eV/Å, so either may be a shelf and no true minimum.", "top_above_the_reactants_eV": {"rev-vdW-DF2": 0.8, "r²SCAN+rVV10": 0.93, "optB88-vdW": 0.72, "RPBE": 0.88, "range": "0.21 eV, 25% of their mean size (0.21 eV without RPBE)"}, "reaction_energy_eV": {"rev-vdW-DF2": -0.46, "r²SCAN+rVV10": -0.5, "optB88-vdW": -0.55, "RPBE": -0.3, "range": "0.25 eV, 55% of their mean size (0.09 eV without RPBE)", "signs": "agree"}, "rates": {"about": "By transition-state theory, at kT/h over the highest in free energy of the top and the two sides, with no tunnelling, diffusion or count of equivalent paths. Where two fragments meet, a constant is per site, and is to be multiplied by both coverages. The adsorbate's atoms vibrate harmonically on a rigid slab, with imaginary modes and those under 50 cm⁻¹ raised to that, which understates the entropy of what is loosely bound.", "°C": [200, 300, 400], "forward": {"rev-vdW-DF2_zero_point_change_to_the_top_eV": -0.16, "rev-vdW-DF2_prefactor_over_the_top_at_300_°C_per_s": "4.7e+12", "log10_rate_constant_per_s": {"rev-vdW-DF2": [5.8, 7.1, 7.9], "r²SCAN+rVV10": [4.4, 5.9, 7.0], "optB88-vdW": [6.7, 7.8, 8.6], "RPBE": [4.9, 6.3, 7.3], "range": [2.3, 1.9, 1.6], "range_without_RPBE": [2.3, 1.9, 1.6]}}, "backward": {"rev-vdW-DF2_zero_point_change_to_the_top_eV": -0.08, "rev-vdW-DF2_prefactor_over_the_top_at_300_°C_per_s": "2.3e+13", "log10_rate_constant_per_s": {"rev-vdW-DF2": [0.6, 2.9, 4.5], "r²SCAN+rVV10": [-1.2, 1.4, 3.3], "optB88-vdW": [0.6, 2.9, 4.5], "RPBE": [1.5, 3.6, 5.1], "range": [2.7, 2.2, 1.8], "range_without_RPBE": [1.8, 1.5, 1.2]}}}, "in_rev-vdW-DF2": {"apart": {"CH2C(CH)OH*": "C to 3 Ru; C to 1 Ru; C to 2 Ru; H to 1 Ru", "CH2C(CH)O*": "C to 2 Ru; C to 1 Ru (×2); O to 2 Ru", "H*": "H to 3 Ru"}, "along_the_path": {"before": {"eV_against_the_top_on_the_structures_mesh": -0.45, "parting_O7–H8_Å": 0.99, "bonded": "C to 2 Ru; C to 1 Ru (×2); O to 1 Ru"}, "top": {"eV_against_the_top_on_the_structures_mesh": 0.0, "parting_O7–H8_Å": 1.36, "bonded": "C to 2 Ru; C to 1 Ru (×2); O to 1 Ru; H to 1 Ru"}, "after": {"eV_against_the_top_on_the_structures_mesh": -0.98, "parting_O7–H8_Å": 3.07, "bonded": "C to 2 Ru (×2); C to 1 Ru; O to 1 Ru; H to 3 Ru"}}, "at_the_top": {"bonds_to_the_slab_Å": {"C1–Ru(s)": [2.06, 2.08], "C3–Ru(s)": [2.41], "C4–Ru(s)": [2.2], "O7–Ru(s)": [2.17], "H8–Ru(s)": [1.95]}, "own_bonds_Å": {"C1–H2": 1.11, "C1–C3": 1.48, "C3–C4": 1.42, "C4–H5": 1.09, "C4–H6": 1.09, "C3–O7": 1.36}, "bader_charge_e": -0.65, "bader_charges_e": {"C1": -0.35, "H2": 0.06, "C3": 0.48, "C4": -0.13, "H5": 0.06, "H6": 0.05, "O7": -0.99, "H8": 0.17}, "work_function_eV": {"clean": 5.2, "with_it": 4.88}, "d_band_centre_of_the_bonded_atoms_when_clean_eV": -1.38, "largest_move_of_a_slab_atom_Å": 0.13, "wavenumbers_cm-1": "1238i 127 151 219 292 342 371 480 506 550 603 682 718 841 860 915 948 1048 1217 1286 1416 2918 3026 3115", "structure_Å": "C1 0.00 0.00 1.45; H2 0.01 0.72 2.29; C3 0.02 -1.43 1.84; C4 -1.12 -2.16 2.28; H5 -1.97 -1.59 2.66; H6 -0.94 -3.13 2.74; O7 1.24 -2.03 1.89; H8 2.08 -1.16 1.28; Ru(s) 1.25 0.46 -0.15; Ru(s) -1.44 0.52 0.07; Ru(s) -1.42 -2.26 0.10; Ru(s) 1.27 -2.28 -0.26; Ru(s) 3.54 -0.88 0.02"}}, "run_times": ["a search for a fragment's poses with the learned potential PET-MAD (64 atoms): 286 s on 16 vCPUs (AMD EPYC).", "a search for a step's saddles with the learned potential PET-MAD (64 atoms): 564 s on 16 vCPUs (Intel Xeon).", "rev-vdW-DF2 search for a saddle and its ends in our DFT code, with the learned potential PET-MAD choosing the steps, 2 runs (64 atoms): 401 to 556 s each on 16 vCPUs (AMD EPYC, Intel Xeon).", "rev-vdW-DF2 relaxation of a slab in our DFT code (56 atoms): 27 s on 16 vCPUs (AMD EPYC).", "rev-vdW-DF2 single point on a slab in our DFT code, with a search for lower electronic states, 3 runs (56 to 64 atoms): 19 to 1,494 s each on 16 vCPUs (AMD EPYC, Intel Xeon).", "r²SCAN+rVV10 single point on a slab in our DFT code, with a search for lower electronic states, 2 runs (56 to 64 atoms): 134 to 332 s each on 16 vCPUs (AMD EPYC, Intel Xeon).", "optB88-vdW single point on a slab in our DFT code, with a search for lower electronic states, 2 runs (56 to 64 atoms): 45 to 48 s each on 16 vCPUs (AMD EPYC).", "RPBE single point on a slab in our DFT code, with a search for lower electronic states, 2 runs (56 to 64 atoms): 64 to 65 s each on 16 vCPUs (Intel Xeon).", "searches for saddles and their ends with a learned potential, and not DFT (64 atoms): 10 s on one shared H100.", "rev-vdW-DF2 force constants of an adsorbate by finite differences in our DFT code, 2 runs (64 atoms): 656 to 799 s each on 16 vCPUs (Intel Xeon)."]}